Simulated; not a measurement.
{"series": "added S, on bare NiAl(110)", "what_changes": "the coverage", "about": "These values are gathered from the members' own records, and the series may have further members that aren't given here. A pair of members is compared in the methods that have both. The methods disagree on it if two put it in opposite orders, each by more than any stated margin, and it's otherwise too close to tell if one is within that margin. Signs are counted likewise. A percentage is null where the mean size is within the margin. Agreement between methods doesn't show that they're right.", "quantities": [{"quantity": "the mean energy of 1/2 S₂(g) → S(surface), in eV", "methods_and_checks": ["r²SCAN+rVV10, on the lowest structures that a search on learned potentials and DFT's relaxations found. A mean or a change counts from the starting surface. RPBE and rev-vdW-DF2 are single points on the r²SCAN+rVV10 structures and lattice, and of those only rev-vdW-DF2 has dispersion. The cell keeps the untreated lattice, so a modified layer can be strained. Energies have no zero-point, thermal or spin–orbit terms, and none is a barrier. Against measurements, r²SCAN+rVV10 overbound atoms on metals by a mean 12% of their bonds (28% for halogens), where RPBE erred by 5%, and its shifts of levels were off by 38%. Both missed our marks."], "members": [{"member": "1.1 per nm², or 1/8 for each (1×1) cell of the unreconstructed face", "note": "The added atoms lie on the surface, and break none of its back bonds.", "r²SCAN+rVV10": -2.67, "RPBE": -1.99, "rev-vdW-DF2": -2.46}, {"member": "4.3 per nm², or 1/2 for each (1×1) cell of the unreconstructed face", "note": "The added atoms lie on the surface, and break none of its back bonds.", "r²SCAN+rVV10": -2.62, "RPBE": -1.95, "rev-vdW-DF2": -2.41}, {"member": "8.7 per nm², or 1 for each (1×1) cell of the unreconstructed face", "note": "Back bonds broken in the cell: 14. Added atoms that lie beneath a neighbour: 0. Atoms other than H, N, O, S and halogens that lie over 1.2 Å from the starting places that they best match: 2 Al (up to 3.9 Å; 2 lifted by over 1.5 Å, and at most 1.9) and 1 Ni (up to 4.9 Å). New bonds among the surface's own atoms: 5 Ni–Ni and 3 Al–Ni.", "r²SCAN+rVV10": -2.25, "RPBE": -1.62, "rev-vdW-DF2": -2.11}, {"member": "13.0 per nm², or 3/2 for each (1×1) cell of the unreconstructed face", "note": "Back bonds broken in the cell: 33. Added atoms that lie beneath a neighbour: 6. Atoms other than H, N, O, S and halogens that lie over 1.2 Å from the starting places that they best match: 5 Al (up to 3.4 Å; 5 lifted by over 1.5 Å, and at most 2.9) and 3 Ni (up to 3.2 Å). With so many moved, another matching of the atoms could give far fewer broken and new bonds. New bonds among the surface's own atoms: 6 Ni–Ni and 2 Al–Ni. Its own record lists a doubt.", "r²SCAN+rVV10": -2.0, "RPBE": -1.42, "rev-vdW-DF2": -1.91}, {"member": "17.3 per nm², or 2 for each (1×1) cell of the unreconstructed face", "note": "Back bonds broken in the cell: 45. Added atoms that lie beneath a neighbour: 7. Atoms other than H, N, O, S and halogens that lie over 1.2 Å from the starting places that they best match: 7 Al (up to 4.4 Å; 7 lifted by over 1.5 Å, and at most 3.7) and 3 Ni (up to 2.7 Å). With so many moved, another matching of the atoms could give far fewer broken and new bonds. New bonds among the surface's own atoms: 9 Ni–Ni and 2 Al–Ni. Its own record lists a doubt.", "r²SCAN+rVV10": -1.98, "RPBE": -1.38, "rev-vdW-DF2": -1.87}], "agreement": {"margin": 0.03, "all methods": {"on_each_member's_sign": {"agree": 5, "disagree": 0}, "on_each_pair's_order": {"agree": 9, "disagree": 0, "too_close_to_tell": 1}}, "RPBE against r²SCAN+rVV10": {"on_each_member's_sign": {"agree": 5, "disagree": 0}, "on_each_pair's_order": {"agree": 9, "disagree": 0, "too_close_to_tell": 1}, "mean_difference": 0.632, "mean_absolute_difference_as_percent_of_the_mean_size": 27.4, "mean_absolute_difference_in_changes_between_members_as_percent_of_their_mean_size": 13.5}, "rev-vdW-DF2 against r²SCAN+rVV10": {"on_each_member's_sign": {"agree": 5, "disagree": 0}, "on_each_pair's_order": {"agree": 9, "disagree": 0, "too_close_to_tell": 1}, "mean_difference": 0.152, "mean_absolute_difference_as_percent_of_the_mean_size": 6.6, "mean_absolute_difference_in_changes_between_members_as_percent_of_their_mean_size": 17.0}}}, {"quantity": "the change of the work function, in eV", "methods_and_checks": [{"for": ["1.1 per nm², or 1/8 for each (1×1) cell of the unreconstructed face", "4.3 per nm², or 1/2 for each (1×1) cell of the unreconstructed face"], "about": "r²SCAN+rVV10, on the lowest structures that a search on learned potentials and DFT's relaxations found. A mean or a change counts from the starting surface. RPBE and rev-vdW-DF2 are single points on the r²SCAN+rVV10 structures and lattice, and of those only rev-vdW-DF2 has dispersion. The cell keeps the untreated lattice, so a modified layer can be strained. Energies have no zero-point, thermal or spin–orbit terms, and none is a barrier. Against measurements, r²SCAN+rVV10 overbound atoms on metals by a mean 12% of their bonds (28% for halogens), where RPBE erred by 5%, and its shifts of levels were off by 38%. Both missed our marks."}, {"for": ["8.7 per nm², or 1 for each (1×1) cell of the unreconstructed face", "13.0 per nm², or 3/2 for each (1×1) cell of the unreconstructed face", "17.3 per nm², or 2 for each (1×1) cell of the unreconstructed face"], "about": "r²SCAN+rVV10, on the lowest structures that a search on learned potentials and DFT's relaxations found. A mean or a change counts from the starting surface. RPBE and rev-vdW-DF2 are single points on the r²SCAN+rVV10 structures and lattice, and of those only rev-vdW-DF2 has dispersion. The cell keeps the untreated lattice, so a modified layer can be strained. Energies have no zero-point, thermal or spin–orbit terms, and none is a barrier. Against measurements, r²SCAN+rVV10 overbound atoms on metals by a mean 12% of their bonds (28% for halogens), where RPBE erred by 5%, and its shifts of levels were off by 38%. Both missed our marks. A rebuilt layer's shift of levels depends on the structure that its search ended in, which all the methods share. In 76 such layers a second search moved it by a mean 22% (0.24 eV) in r²SCAN+rVV10, and by up to 2 eV, with a change of sign. It moved 78 plain overlayers' shifts by a mean 4%, and seven of those by 0.05 to 0.5 eV."}], "members": [{"member": "1.1 per nm², or 1/8 for each (1×1) cell of the unreconstructed face", "r²SCAN+rVV10": 0.06, "RPBE": 0.06, "rev-vdW-DF2": 0.07}, {"member": "4.3 per nm², or 1/2 for each (1×1) cell of the unreconstructed face", "r²SCAN+rVV10": 0.25, "RPBE": 0.27, "rev-vdW-DF2": 0.27}, {"member": "8.7 per nm², or 1 for each (1×1) cell of the unreconstructed face", "r²SCAN+rVV10": 0.7, "RPBE": 0.69, "rev-vdW-DF2": 0.69}, {"member": "13.0 per nm², or 3/2 for each (1×1) cell of the unreconstructed face", "note": "Its own record lists a doubt.", "r²SCAN+rVV10": 0.6, "RPBE": 0.62, "rev-vdW-DF2": 0.63}, {"member": "17.3 per nm², or 2 for each (1×1) cell of the unreconstructed face", "note": "Its own record lists a doubt.", "r²SCAN+rVV10": 0.72, "RPBE": 0.72, "rev-vdW-DF2": 0.72}], "agreement": {"margin": 0.03, "all methods": {"on_each_member's_sign": {"agree": 5, "disagree": 0}, "on_each_pair's_order": {"agree": 9, "disagree": 0, "too_close_to_tell": 1}}, "RPBE against r²SCAN+rVV10": {"on_each_member's_sign": {"agree": 5, "disagree": 0}, "on_each_pair's_order": {"agree": 9, "disagree": 0, "too_close_to_tell": 1}, "mean_difference": 0.006, "mean_absolute_difference_as_percent_of_the_mean_size": 2.1, "mean_absolute_difference_in_changes_between_members_as_percent_of_their_mean_size": 4.5}, "rev-vdW-DF2 against r²SCAN+rVV10": {"on_each_member's_sign": {"agree": 5, "disagree": 0}, "on_each_pair's_order": {"agree": 9, "disagree": 0, "too_close_to_tell": 1}, "mean_difference": 0.01, "mean_absolute_difference_as_percent_of_the_mean_size": 3.0, "mean_absolute_difference_in_changes_between_members_as_percent_of_their_mean_size": 5.6}}}, {"quantity": "the energy to take off Ni(g), in eV", "methods_and_checks": ["r²SCAN+rVV10. Each value is one local removal from the lowest structure that a search found, with ligands from within 5 Å. What stays behind was only relaxed, so a value is an upper bound, and can jump by several eV between members with the atom that was within reach and how well its hole heals. All the methods share those structures, so their agreement doesn't make such a jump a trend in etching. None has been checked against a measurement. RPBE and rev-vdW-DF2 are single points on the r²SCAN+rVV10 structures and lattice, and of those only rev-vdW-DF2 has dispersion. The cell keeps the untreated lattice, so a modified layer can be strained. Energies have no zero-point, thermal or spin–orbit terms, and none is a barrier."], "members": [{"member": "1.1 per nm², or 1/8 for each (1×1) cell of the unreconstructed face", "note": "Bonds cut: 6 Al–Ni and 1 Ni–S.", "r²SCAN+rVV10": 5.73, "RPBE": 4.98, "rev-vdW-DF2": 5.73}, {"member": "4.3 per nm², or 1/2 for each (1×1) cell of the unreconstructed face", "note": "Bonds cut: 6 Al–Ni and 1 Ni–S.", "r²SCAN+rVV10": 5.7, "RPBE": 4.93, "rev-vdW-DF2": 5.66}, {"member": "8.7 per nm², or 1 for each (1×1) cell of the unreconstructed face", "note": "Bonds cut: 2 Ni–Ni, 5 Al–Ni and 2 Ni–S.", "r²SCAN+rVV10": 5.22, "RPBE": 4.47, "rev-vdW-DF2": 5.23}, {"member": "13.0 per nm², or 3/2 for each (1×1) cell of the unreconstructed face", "note": "Bonds cut: 2 Al–Ni, 1 Ni–Ni and 3 Ni–S. Its own record lists a doubt.", "r²SCAN+rVV10": 5.02, "RPBE": 4.22, "rev-vdW-DF2": 5.08}, {"member": "17.3 per nm², or 2 for each (1×1) cell of the unreconstructed face", "note": "Bonds cut: 4 Ni–Ni, 3 Al–Ni and 2 Ni–S. Its own record lists a doubt.", "r²SCAN+rVV10": 4.87, "RPBE": 4.1, "rev-vdW-DF2": 4.96}], "agreement": {"margin": 0.03, "all methods": {"on_each_member's_sign": {"agree": 5, "disagree": 0}, "on_each_pair's_order": {"agree": 9, "disagree": 0, "too_close_to_tell": 1}}, "RPBE against r²SCAN+rVV10": {"on_each_member's_sign": {"agree": 5, "disagree": 0}, "on_each_pair's_order": {"agree": 9, "disagree": 0, "too_close_to_tell": 1}, "mean_difference": -0.768, "mean_absolute_difference_as_percent_of_the_mean_size": 14.5, "mean_absolute_difference_in_changes_between_members_as_percent_of_their_mean_size": 5.0}, "rev-vdW-DF2 against r²SCAN+rVV10": {"on_each_member's_sign": {"agree": 5, "disagree": 0}, "on_each_pair's_order": {"agree": 9, "disagree": 0, "too_close_to_tell": 1}, "mean_difference": 0.024, "mean_absolute_difference_as_percent_of_the_mean_size": 0.8, "mean_absolute_difference_in_changes_between_members_as_percent_of_their_mean_size": 13.3}}}]}